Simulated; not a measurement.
{"formula": "Ti6FeCo5", "space_group": "Cmmm", "property": "magnetocrystalline anisotropy and orbital moments", "method": {"name": "r²SCAN with spin–orbit coupling, in the projected form, by second variation, summed by tetrahedra", "program": "dft", "known_error": "On 20 ferromagnetic metals in our tests, given their measured structures and orders, it had the measured easy direction for 16 and the anisotropy constant within a factor of two for 10, but another order can reverse its sign. r²SCAN has no unique form for spins that can tilt. On 60 random magnets with small cells, in the DFT code but with smearing, older PAW data and coarser k-meshes, the spin–orbit part in its multicollinear form, which we trust less, differed from the projected form's by a median of 21%, and had the other sign for 6. In the projected form, second variation came within 10% of self-consistent runs for 56 of the 58 of those that had both."}, "notes": ["The anisotropy is for 0 K, and includes the dipolar energy. We haven't tested the orbital moments against measurements.", "An element's sites are numbered as they come in the structure.", "The remaining notes are on the crystal's structure and ground state.", "r²SCAN can give a metal moments that are too large, or that the real one lacks, and can choose the wrong order."], "caution": "Some of these results are doubtful; see the notes after them.", "structure": {"cell": {"a": 4.222, "b": 12.667, "c": 5.973}, "sites": [["Ti", "4k", 0, 0, 0.2477], ["Ti", "8n", 0, 0.3344, 0.249], ["Fe", "2b", 0.5, 0, 0], ["Co", "2c", 0.5, 0, 0.5], ["Co", "4i", 0, 0.1673, 0], ["Co", "4j", 0, 0.1666, 0.5]], "relaxed_in": "r²SCAN", "starting_structure": "a calculated one from the Alexandria database"}, "values": {"anisotropy_constant_MJ_per_m3": 0.0038, "anisotropy_energy_meV_per_magnetic_atom": 0.0006, "easy_axis": "b", "hard_axis": "c", "direction_is_clear_of_the_k_point_error": false, "spin_magnetisation_T": 0.33, "orbital_moments_μB": {"spins along b": {"Ti1": -0.012, "Ti2": -0.014, "Fe": 0.021, "Co1": 0.044, "Co2": 0.044, "Co3": 0.043}, "spins along a": {"Ti1": -0.014, "Ti2": -0.013, "Fe": 0.021, "Co1": 0.044, "Co2": 0.044, "Co3": 0.043}}}, "ground_state": {"method": "r²SCAN", "program": "dft", "energy_above_hull_meV_per_atom": 0, "magnetic_order": "ferromagnetic"}, "notes_on_the_results": {"notes": ["Spin–orbit coupling is added to the collinear state by second variation. In r²SCAN the spin moments within atomic spheres are Ti1 −0.41, Ti2 −0.36, Fe 1.47, Co1 1.40, Co2 1.41, Co3 1.41 μB. The magnetic atoms are taken to be those of Fe, Co1, Co2 and Co3.", "The easiest direction comes out as b. Spins along a cost 0.0006 meV per magnetic atom more, and along c, the hardest, 0.0012. The barrier between the first two is K = 0.0038 MJ/m³, to within about 0.0048 from the k-points and how they are summed. K is too near its error, so which direction is easier isn't settled.", "In meV per magnetic atom, the energy along a less that along b is made of +0.0006 from spin–orbit coupling in second variation with smearing, +0.0001 from removing the smearing and +0.0000 from the dipolar fields between the atoms (without a sample's shape). Half the change in each element's spin–orbit energy is Ti +0.0002, Fe +0.0001, Co +0.0003. That splits what two elements cause together equally between them, and would add up to the first part if second order were exact.", "Orbital moments are means over a site's atoms, projected on orthogonalised (Löwdin) atomic orbitals, in second variation, and positive where parallel to the atom's spin.", "The anisotropy field 2|K|/M would be 0.0295 T and the hardness 0.21, but no field, magnetic hardness or energy product is given as a value, since K's sign isn't settled.", "The dipolar part is summed over the spin density of the run without spin–orbit coupling. It leaves out each atom's field on itself, taking an atom to be all the points that lie nearest to it.", "In its projected form, r²SCAN sees the spin density only along the direction that is being tested, so a tilt of the spins away from that direction has no exchange field.", "The finest k-mesh has 2,400 points. The directions' energies are summed on it by tetrahedra, which have no smearing but converge more slowly with the k-mesh. The density, the spin and orbital moments and the elements' shares have a Gaussian smearing of 0.1 eV. The PAW data and the cutoff, of 561 eV, are the defaults of the DFT code."]}, "run_times": {"this_property": ["r²SCAN single point (12 atoms, 300 k-points, spin-polarised): 26 s on 8 vCPUs (Intel Xeon).", "NumPy and SciPy, dipolar sum over the spin density: 4 s on 8 vCPUs (Intel Xeon).", "r²SCAN single point with force-theorem magnetic anisotropy, continued from the converged state (12 atoms, 300 k-points, 2,400-point k-mesh for the non-self-consistent bands, spin-polarised): 3.8 min on 8 vCPUs (Intel Xeon).", "Together these used 35 vCPU-minutes."]}}